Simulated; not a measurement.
{"formula": "LiLa4CoO8", "space_group": "Cmmm", "property": "electric field gradients and quadrupole couplings", "method": {"name": "r²SCAN+U (U = 2.3 eV on Co)", "program": "dft", "known_error": "In our tests on 74 crystals, none a known magnet or with a U, 83 quadrupole couplings lay typically 10% from the measured ones, but small ones can be far off, and in four salts with nearly degenerate d orbitals Fe's Mössbauer splittings were mostly 1.6 to 3 times too large."}, "notes": ["The gradients are for atoms at rest. Vzz is the tensor's principal value of largest size. A coupling is the size of eQVzz/h, for the isotope's tabulated quadrupole moment Q (Stone, IAEA, INDC(NDS)-0833, 2021). A site's number counts its element's sites in the structure's order.", "The gradients are those of the magnetic state, whose order, uneven filling of the orbitals or slight distortion can give a site a gradient or an asymmetry that the structure's symmetry forbids. Where it makes a site's atoms differ, the largest is given. An NQR line leaves out the hyperfine field of that order, which would split it.", "The remaining notes are on the crystal's structure and ground state.", "In our tests on oxides, the gap in r²SCAN with a U missed measured ones by 0.5 eV on average, and was about as often too wide as too narrow.", "r²SCAN+U can choose the wrong magnetic order, or give one to a crystal that really has none."], "caution": "The crystal's structure or ground state is in some doubt; see the notes after the results.", "structure": {"cell": {"a": 5.301, "b": 12.978, "c": 5.304}, "sites": [["Li", "2a", 0, 0, 0], ["La", "4i", 0, 0.3619, 0], ["La", "4j", 0, 0.1373, 0.5], ["Co", "2c", 0.5, 0, 0.5], ["O", "4i", 0, 0.1804, 0], ["O", "4j", 0, 0.3212, 0.5], ["O", "8o", 0.2546, 0, 0.2556]], "relaxed_in": "r²SCAN+U (U = 2.3 eV on Co)", "starting_structure": "a calculated one from the Materials Project"}, "values": {"sites": {"Li": {"Vzz_1e21_V_per_m2": 0.148, "asymmetry": 0.02, "isotope": "7Li", "quadrupole_coupling_size_MHz": 0.143, "highest_NQR_line_MHz": 0.071}, "La1": {"Vzz_1e21_V_per_m2": -15.7, "asymmetry": 0.1, "isotope": "139La", "quadrupole_coupling_size_MHz": 78.0, "highest_NQR_line_MHz": 16.7}, "La2": {"Vzz_1e21_V_per_m2": -14.0, "asymmetry": 0.1, "isotope": "139La", "quadrupole_coupling_size_MHz": 69.7, "highest_NQR_line_MHz": 14.9}, "Co": {"Vzz_1e21_V_per_m2": -17.8, "asymmetry": 0.0, "Vzz_axis": "along b", "isotope": "59Co", "quadrupole_coupling_size_MHz": 181, "highest_NQR_line_MHz": 38.7}, "O1": {"Vzz_1e21_V_per_m2": -2.96, "asymmetry": 0.08, "isotope": "17O", "quadrupole_coupling_size_MHz": 1.83, "highest_NQR_line_MHz": 0.55}, "O2": {"Vzz_1e21_V_per_m2": -0.88, "asymmetry": 0.2, "isotope": "17O", "quadrupole_coupling_size_MHz": 0.547, "highest_NQR_line_MHz": 0.163}, "O3": {"Vzz_1e21_V_per_m2": 5.1, "asymmetry": 0.14, "isotope": "17O", "quadrupole_coupling_size_MHz": 3.16, "highest_NQR_line_MHz": 0.944}}}, "ground_state": {"method": "r²SCAN+U", "program": "dft", "energy_above_hull_meV_per_atom": 0, "magnetic_order": "antiferromagnetic"}, "notes_on_the_results": {"notes": ["By Löwdin's projections, Co's d orbitals hold 7.19 electrons, and dxy + dx²−y² − (dxz + dyz)/2 − dz² is −0.99, with z along the axis of Vzz. These counts move charge from anions to cations, so they compare only between sites with like neighbours, and to about 0.03 electron. A positive imbalance makes Vzz more positive, but uneven p orbitals, which aren't counted, often outweigh it.", "The remaining notes are on the crystal's structure and ground state.", "The electrons with a U may settle in several states, and this is the lowest that a search found in this cell."]}, "run_times": {"this_property": ["r²SCAN+U single point with electric field gradients (28 atoms, 120 k-points, spin-polarised): 38 s on 16 vCPUs (AMD EPYC).", "r²SCAN+U single point (28 atoms, 120 k-points, spin-polarised): 42 s on 16 vCPUs (AMD EPYC).", "Together these used 21 vCPU-minutes."]}}